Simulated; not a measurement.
{"formula": "Ca4Ni2RuC5", "space_group": "C2/m", "property": "magnetic ordering temperature, exchange couplings and magnons", "method": {"name": "r²SCAN linear response, with a classical Monte Carlo", "program": "The DFT code and UppASD 6.0.2"}, "notes": ["The spins are turned slightly, with all the electrons free to relax, and the energy is mapped on E = −Σ J e·e over pairs of unit vectors, so a positive J favours parallel spins.", "The model leaves out anisotropy, which can hold a collinear order against a small gain.", "The Curie–Weiss temperature is much rougher than an ordering temperature, and can have the wrong sign where couplings compete.", "A coupling's neighbours are the number of such pairs that an atom of its first site has, on average."], "caution": "Some of these results are doubtful; see the notes after them.", "values": {"curie_temperature_K": null, "mean_field_temperature_K": null, "curie_weiss_temperature_K": 17, "model_keeps_the_order": false, "magnon_bandwidth_meV": null, "mean_spins_with_what_they_induce_μB": {"Ni": 0.06, "Ru": 0.2}, "chief_couplings": [{"pair": "Ni–Ru", "distance_Å": 2.67, "neighbours": 2, "J_meV": 1.53}, {"pair": "Ni–Ru", "distance_Å": 6.1, "neighbours": 2, "J_meV": 0.03}, {"pair": "Ni–Ru", "distance_Å": 6.13, "neighbours": 2, "J_meV": -0.11}, {"pair": "Ni–Ni", "distance_Å": 3.66, "neighbours": 1, "J_meV": 0.46}, {"pair": "Ni–Ni", "distance_Å": 3.9, "neighbours": 2, "J_meV": -0.01}, {"pair": "Ni–Ni", "distance_Å": 5.35, "neighbours": 2, "J_meV": 0.11}, {"pair": "Ni–Ni", "distance_Å": 6.18, "neighbours": 1, "J_meV": -0.04}, {"pair": "Ru–Ru", "distance_Å": 3.9, "neighbours": 2, "J_meV": 0.21}, {"pair": "Ru–Ru", "distance_Å": 7.8, "neighbours": 2, "J_meV": 0.62}, {"pair": "Ru–Ru", "distance_Å": 11.71, "neighbours": 2, "J_meV": 0.4}, {"pair": "Ru–Ru", "distance_Å": 11.71, "neighbours": 4, "J_meV": 0.0}]}, "structure": {"cell": {"a": 11.036, "b": 3.902, "c": 9.69, "beta": 112.6}, "sites": [["Ca", "4i", 0.1, 0, 0.3946], ["Ca", "4i", 0.253, 0, 0.8374], ["Ni", "4i", 0.4593, 0, 0.166], ["Ru", "2a", 0, 0, 0], ["C", "2b", 0, 0.5, 0], ["C", "4i", 0.3276, 0, 0.3919], ["C", "4i", 0.3978, 0, 0.312]], "relaxed_in": "r²SCAN", "starting_structure": "a calculated one, made by putting other elements into a structure from the Materials Project or the Crystallography Open Database and relaxing it with the learned potential PET-OMat"}, "ground_state": {"method": "r²SCAN", "program": "dft", "energy_above_hull_meV_per_atom": 40, "magnetic_order": "ferromagnetic", "kind_of_order_is_decided_in_this_method": false}, "notes_on_the_results": {"notes": ["No d or f shell in it has a moment of over 0.25 μB, so the model takes the atoms with the largest moments for its spins. Such moments needn't act as rigid spins, so its temperatures may be far off.", "In this calculation it is a metal.", "All of one atom's couplings add up to: Ni +3.15, Ru +7.53 meV. The model fades them out between 12 and 24 Å, and each sum is of the faded ones, though the chief couplings are given whole.", "Cooled in UppASD, the model ends in a spiral or canted state, 0.09 meV per spin below this order. That gain is 3.7% of the cooled state's energy. In that state the Ni–Ru pairs at 13.78 Å that are parallel in this order have a mean cosine of −0.26, and the Ru–Ru pairs at 15.61 Å that are parallel in this order have a mean cosine of −0.50.", "In a classical Monte Carlo (UppASD) the cooled state orders at 3.3 K, against 20 K in mean field. Since that state isn't the collinear order that was calculated, neither of its temperatures is given as a value. Couplings from small turns may not hold so far from the calculated order, so they suggest only that turning some spins would lower it. Its couplings of over a twentieth of the strongest join the spins only into chains. The Monte Carlo's figure then rests on what little holds the order together, and on the shape of the sample that was simulated, so it isn't given as a value. Whether and where the real crystal orders would also depend on quantum fluctuations and on the anisotropy, which is left out.", "The response is on a k-mesh of 540 points, with a smearing of 0.1 eV.", "A metal's distant couplings converge slowly. In our test on 142 metals of up to 16 atoms, by the force theorem, a k-mesh 1.5 times as fine, with the couplings faded out by 36 Å, changed the mean-field temperature by a median 1%. It changed those stiffnesses and magnon speeds that we would give as values by a median 3%, and one in ten by over 14%, and it reversed the order's stability against small turns in 9 of the metals.", "The remaining notes are on the crystal's structure and ground state.", "The magnetic order is undecided, since the lowest states are too close to rank with confidence. DFT often gives a metal weak moments that the real one lacks, so this one's may not be real."]}, "run_times": {"this_property": ["r²SCAN single point (12 atoms, 100 k-points, spin-polarised, light settings): 14 s on 4 vCPUs (AMD EPYC).", "r²SCAN single point with exchange couplings (12 atoms, 540 k-points, spin-polarised): 6.9 min on 16 vCPUs (Intel Xeon).", "UppASD, classical Heisenberg Monte Carlo temperature scan with the model's ground state (3 spins and 1,352 couplings per cell, supercells of some thousands of spins): 13 min on 2 vCPUs (AMD EPYC).", "Together these used 2.3 vCPU-hours."]}}